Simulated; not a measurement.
{"formula": "Ra2LaPaO6", "space_group": "C2/m", "property": "spin–orbit splittings at the band edges", "method": {"name": "r²SCAN with spin–orbit coupling", "program": "dft", "known_error": "In our tests on 11 semiconductors with no atom heavier than tellurium, r²SCAN's split-off energies were typically 5% under the measured ones (in Carrier and Wei, arXiv:cond-mat/0403409), while its gaps are usually too narrow, and its spin splittings have had only one test against measurement (Sakano et al., arXiv:1205.3005)."}, "notes": ["The bands, and so the gap, were made self-consistent with spin–orbit coupling, with no atom moved.", "The crystal has an inversion, which with time reversal keeps every level twofold, so no band's spins are split.", "Coordinates of k are in the reciprocal axes of the conventional cell.", "The remaining notes are on the crystal's structure and ground state.", "Nearly all the compounds of Ra from which the hull is built are copies of like elements' compounds, so a missing competing phase is likelier than usual.", "Few compounds of Pa have been made, so a missing competing phase is likelier than usual.", "Where empty 5f levels set the gap, that in r²SCAN can be far narrower than a hybrid functional's, and we haven't tested it against measurement.", "With spin–orbit coupling a gap in r²SCAN is usually too narrow, so it needn't be nearer the real one than the gap without."], "structure": {"cell": {"a": 11.041, "b": 6.377, "c": 6.445, "beta": 125.39}, "sites": [["Ra", "4i", 0.2491, 0, 0.7407], ["La", "2a", 0, 0, 0], ["Pa", "2d", 0, 0.5, 0.5], ["O", "4i", 0.2636, 0, 0.186], ["O", "8j", 0.0437, 0.2604, 0.3074]], "relaxed_in": "r²SCAN", "starting_structure": "a guess, made by putting other elements into a known structure and scaling its cell"}, "values": {"r²SCAN_gap_without_the_coupling_eV": 3.71, "r²SCAN_gap_with_the_coupling_eV": 3.32, "valence_top_at": "Γ", "conduction_bottom_at": "zone-boundary point k = (1, 0, −0.5)", "valence_spin_splitting_meV": 0, "valence_spin_splitting_coefficient_α_eV_Å": 0, "conduction_spin_splitting_meV": 0, "conduction_spin_splitting_coefficient_α_eV_Å": 0}, "ground_state": {"method": "r²SCAN", "program": "dft", "energy_above_hull_meV_per_atom": 0, "magnetic_order": "none"}, "notes_on_the_results": {"notes": ["Without the coupling, the valence edge at Γ has three levels within 155 meV. With it, the second pair of levels there lies 126 meV lower than the first, and the third 1.10 eV lower. The closest fit to one threefold level has a split-off energy of 1.03 eV. That doesn't count as a value, since without the coupling another level lies 672 meV lower, and the coupling here may be strong enough to mingle the two.", "Without the coupling, the conduction edge at the zone-boundary point k = (1, 0, −0.5) has three levels within 588 meV. With it, the second pair of levels there lies 560 meV higher than the first, and the third 755 meV higher. The closest fit to one threefold level has a split-off energy of 419 meV. That doesn't count as a value, since they may be unrelated f levels of La or Pa."]}, "run_times": {"this_property": ["r²SCAN+SOC single point with band energies (10 atoms, 48 k-points, with a search for the band edges over many further k-points): 95 s on 16 vCPUs (AMD EPYC)."]}}